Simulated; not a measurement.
{"formula": "Ti3ZnCN", "space_group": "P-3m1", "property": "relaxed structure and formation energy", "method": {"name": "r²SCAN", "program": "dft", "known_error": "On alloys and other crystals with few anions or none in our tests, it missed measured formation enthalpies by 0.05 eV per atom and volumes by 1.5% on average. Its competing phases and elements may have used any of our builds. Put on one zero, their energies agreed within 0.13 meV per atom in nine of ten, but about one magnetic run in fifty ended in another state."}, "notes": ["A learned potential took the relaxation's first steps, and DFT finished it. No distortion of lower symmetry was looked for, except any that an order of spins or orbitals brings, so the crystal may be unstable against one.", "The hull is built from a list of measured and predicted phases of these elements, in the same method. Most of those were relaxed by a learned potential and then loosely by DFT, which in a few left the potential's cell as it was.", "In our tests the cohesive energies of 22 transition metals missed by 0.4 eV per atom on average, and a compound carries its elements' errors in proportion.", "The states at the Fermi level are averaged over about 0.1 eV.", "A label such as Ti1 counts that element's sites, in the structure's order.", "Our list of phases has no other structure of this formula, so none was compared."], "structure": {"cell": {"a": 3.049, "c": 18.198}, "sites": [["Ti", "1a", 0, 0, 0], ["Ti", "1b", 0, 0, 0.5], ["Ti", "2d", "1/3", "2/3", 0.1253], ["Ti", "2d", "1/3", "2/3", 0.3693], ["Zn", "2c", 0, 0, 0.2462], ["C", "2d", "1/3", "2/3", 0.5716], ["N", "2d", "1/3", "2/3", 0.9315]], "relaxed_in": "r²SCAN", "before_relaxation": {"source": "a calculated one from the Open Quantum Materials Database", "space_group": "P-3m1", "cell": {"a": 3.061, "c": 18.241}, "sites": [["Ti", "1a", 0, 0, 0], ["Ti", "1b", 0, 0, 0.5], ["Ti", "2d", "1/3", "2/3", 0.1254], ["Ti", "2d", "1/3", "2/3", 0.3695], ["Zn", "2c", 0, 0, 0.2466], ["C", "2d", "1/3", "2/3", 0.5712], ["N", "2d", "1/3", "2/3", 0.9313]]}}, "values": {"formation_energy_eV_per_atom": -1.086, "energy_above_hull_meV_per_atom": 68, "cohesive_energy_eV_per_atom": 5.74, "band_gap_eV": 0.0, "states_at_fermi_level_per_eV_per_atom": 0.42, "unenhanced_sommerfeld_coefficient_mJ_per_K2_per_mol_of_atoms": 0.99, "density_g_per_cm3": 5.33, "volume_Å3_per_atom": 12.21, "magnetic_order": "none", "dimensions_of_bonding": 3, "is_polar": false, "nearest_neighbours_Å": {"Ti–N": 2.04, "Ti–C": 2.06, "Ti–Zn": 2.82}, "neighbours": {"Ti1": "6 N at 2.16 Å and 12 Ti (6 at 2.88 and 6 at 3.05 Å) [TiN₆ octahedron]", "Ti2": "6 C at 2.19 Å and 12 Ti (6 at 2.96 and 6 at 3.05 Å) [TiC₆ octahedron]", "Ti3": "3 N at 2.04 Å, 3 Zn at 2.82 Å and 9 Ti (3 at 2.88 and 6 at 3.05 Å)", "Ti4": "3 C at 2.06 Å, 3 Zn at 2.85 Å and 9 Ti (3 at 2.96 and 6 at 3.05 Å)", "Zn": "6 Ti (3 at 2.82 and 3 at 2.85 Å) and 6 Zn at 3.05 Å [anticuboctahedron]", "C": "6 Ti (3 at 2.06 and 3 at 2.19 Å) [CTi₆ octahedron, angles 88 to 95°]", "N": "6 Ti (3 at 2.04 and 3 at 2.16 Å) [NTi₆ octahedron, angles 87 to 97°]"}, "lowest_mixture_of_other_formulas": [{"formula": "Ti6C3N2", "space_group": "C2/m", "share_of_atoms": 0.611, "formation_energy_eV_per_atom": -1.376, "structure_is_by_analogy": true}, {"formula": "Ti3Zn3N", "space_group": "Fd-3m", "share_of_atoms": 0.389, "formation_energy_eV_per_atom": -0.807, "structure_is_from": "the Materials Project"}], "energy_above_that_mixture_meV_per_atom": 68}, "notes_on_the_results": {"notes": ["Through its 0 to 6 C and 0 to 6 N, each Ti shares edges with 3 to 12 Ti, and corners with 6 to 9 Ti (Ti–N/C–Ti 95 to 175°). That count leaves out Zn.", "The formation energy is relative to ω-Ti (lower in r²SCAN than its usual form), hcp Zn, graphite and N₂ molecules.", "No lower state came from starting with parallel or opposed spins."]}, "run_times": {"relaxation_and_ground_state": ["The learned potential PET-MAD, first guess at the structure, which DFT may not use (12 atoms): 19 s on 4 vCPUs (AMD EPYC).", "r²SCAN single point, 10 runs (12 atoms): from 9 s (288 k-points, light settings) to 24 s (288 k-points, spin-polarised, light settings) on 4 vCPUs (AMD EPYC), summing to 2.9 min.", "r²SCAN single point, 2 runs (24 atoms, 144 k-points, spin-polarised, light settings): 19 to 21 s each on 16 vCPUs (AMD EPYC).", "r²SCAN relaxation (12 atoms, 288 k-points, 6 steps): 9 s on 16 vCPUs (AMD EPYC).", "r²SCAN single point with band energies (12 atoms, 441 k-points, bands at 192 k-points): 9 s on 16 vCPUs (AMD EPYC).", "Together these used 28 vCPU-minutes."]}}